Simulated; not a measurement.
{"formula": "Hf2(PO4)2(SO4)", "space_group": "Cc", "property": "piezoelectric response", "method": {"name": "r²SCAN, from the Berry phases and stresses of strained cells, the Born charges and the vibrations at Γ, at 0 K", "program": "dft", "known_error": "In our tests of r²SCAN on three crystals like wurtzite, d₃₃ was 2 to 20% from the measured one, and a soft crystal's coefficients, or those whose electrons' and atoms' parts largely cancel, can be much further off."}, "notes": ["The coefficients are the independent ones of one domain, in Voigt's notation, with x along a and y in the plane of a and b. e is for a held strain, and d for a free crystal. Both change sign in the inverted crystal.", "The values leave out spin–orbit coupling.", "The remaining notes are on the crystal's structure and ground state.", "The gap in r²SCAN is typically 20 to 30% too narrow, by our tests."], "structure": {"cell": {"a": 15.363, "b": 8.843, "c": 9.178, "beta": 124.27}, "sites": [["Hf", "4a", 0, 0.2397, 0], ["Hf", "4a", 0.2163, 0.2516, 0.6455], ["P", "4a", 0.1081, 0.0335, 0.8229], ["P", "4a", 0.2479, 0.3921, 0.3245], ["S", "4a", 0.4642, 0.1054, 0.8215], ["O", "4a", 0.0383, 0.1346, 0.8528], ["O", "4a", 0.0341, 0.0641, 0.1603], ["O", "4a", 0.0578, 0.3263, 0.4772], ["O", "4a", 0.1481, 0.3238, 0.1642], ["O", "4a", 0.1771, 0.0674, 0.483], ["O", "4a", 0.1761, 0.1324, 0.7888], ["O", "4a", 0.2485, 0.3671, 0.49], ["O", "4a", 0.2497, 0.4378, 0.7953], ["O", "4a", 0.3451, 0.3168, 0.3492], ["O", "4a", 0.3718, 0.1765, 0.804], ["O", "4a", 0.4614, 0.0576, 0.3474], ["O", "4a", 0.4623, 0.1299, 0.6622]], "relaxed_in": "r²SCAN", "starting_structure": "a calculated one from the Materials Project"}, "values": {"largest_longitudinal_e_C_per_m2": 0.16, "largest_longitudinal_d_pC_per_N": 1.2, "largest_shear_d_pC_per_N": 2.2, "size_of_hydrostatic_d_pC_per_N": 0.4, "largest_longitudinal_g_mV_m_per_N": 17.4, "largest_thickness_coupling_k2_percent": 0.2, "largest_shear_thickness_coupling_k2_percent": 0.2, "largest_clamped_film_e31f_C_per_m2": 0.09, "largest_harvesting_figure_GPa": 0.13, "e_C_per_m2": {"e11": 0.13, "e12": 0.05, "e13": 0.04, "e15": -0.04, "e24": 0.07, "e26": 0.03, "e31": -0.01, "e32": -0.04, "e33": -0.03, "e35": 0.07}, "d_pC_per_N": {"d11": 0.9, "d12": -0.1, "d13": -0.4, "d15": -0.9, "d24": 1.8, "d26": 1.2, "d31": 0.0, "d32": 0.0, "d33": -0.1, "d35": 1.5}, "elastic_constants_GPa": {"C11": 181, "C12": 93.0, "C13": 69.9, "C22": 186, "C23": 71.0, "C33": 64.9, "C44": 50.4, "C55": 48.6, "C66": 46.0, "C15": -2.9, "C25": -20.0, "C35": -12.4, "C46": -14.4}}, "ground_state": {"method": "r²SCAN", "program": "dft", "energy_above_hull_meV_per_atom": 0, "magnetic_order": "none"}, "notes_on_the_results": {"notes": ["The longitudinal e is largest in size along (x, y, z) = (−0.85, 0.00, 0.53), at −0.16 C/m². Of that, +0.01 comes from the electrons with the atoms held, and −0.17 from the atoms' shifts, to which the vibration at 322 cm⁻¹ (85% O, by kinetic energy) gives −0.18.", "A plate's most nearly longitudinal thickness vibration has a coupling k² of up to 0.2%, with the plate's normal along (x, y, z) = (−0.76, 0.00, 0.65). Along it, the static permittivity with the cell held is 7.5, and the stiffness against stretching is 167 GPa. A shear thickness vibration's k² is up to 0.2%, with the normal along (x, y, z) = (−0.07, 0.97, 0.24). Its motion is along (x, y, z) = (0.71, −0.06, 0.70), with an e of 0.07 C/m² in size and a stiffness at zero field of 32.4 GPa. The static permittivity along that normal is 7.5.", "In a film that its substrate holds in the plane, the transverse coefficient e₃₁,f, which is the charge on its faces for a stretch in the plane, is up to 0.09 C/m² in size, with the film's normal along (x, y, z) = (0.00, 0.65, 0.76). With that normal, e₃₁,f is −0.09 C/m² for a stretch along (x, y, z) = (0.36, 0.71, −0.61), against −0.03 for one across that. Of the −0.09, +0.02 comes from the electrons with the atoms held, and −0.11 from the atoms' shifts, to which the vibration at 1037 cm⁻¹ (65% O and 35% P, by kinetic energy) gives −0.07. The harvesting figure e₃₁,f²/ε is up to 0.13 GPa, with the normal along (x, y, z) = (0.00, 0.65, 0.76), where the film's relative permittivity is 7.4.", "In size, the largest longitudinal d is 1.2 pC/N, along (x, y, z) = (−0.89, 0.00, 0.46). The largest voltage coefficient g of a plate with electrodes on its faces, which is d over the free crystal's permittivity, both along its normal, is 17.4 mV m/N, along (x, y, z) = (−0.88, 0.00, 0.47). The largest shear coefficient of any cut is 2.2 pC/N in size, with the field along b, and the shear in a plane that contains the field. The hydrostatic coefficient, which is the polarisation that an equal pressure on all sides gives, is 0.4 pC/N in size."]}, "run_times": {"this_property": ["r²SCAN DFPT Γ-point phonons, permittivity and Born charges with their ground state (34 atoms, 3×3×3 k-mesh, further k-points of its own for the field's response): 3.8 min on 16 vCPUs (Intel Xeon).", "r²SCAN single point with Berry-phase polarisation, 5 runs (34 atoms, 3×3×3 k-mesh): 74 to 76 s each on 4 vCPUs (Intel Xeon), summing to 6.2 min.", "r²SCAN single point with Berry-phase polarisation, 4 runs (34 atoms, 3×3×3 k-mesh): 10 to 27 s each on 16 vCPUs, summing to 73 s.", "Together these used 1.8 vCPU-hours."]}}